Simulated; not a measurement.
{"formula": "Sc3Se", "space_group": "Pnma", "property": "Bader charges", "method": {"name": "r²SCAN, with Bader's analysis of the density", "program": "our DFT code", "known_error": "In our tests on over 100 crystals, our DFT code's and VASP's mean charges of an element differed by 0.01 e in the median, and by about 0.3 e at most, in perchlorates, where our DFT code's match a calculation with all the electrons."}, "notes": ["A Bader charge is not an oxidation state: in a salt it's usually smaller, and in an alloy it also counts how the atoms share the space.", "Our own script averages the atoms' charges, and gives any maximum of the density on a bond between two like atoms of a non-metal or metalloid to those atoms.", "Electrons between the atoms, as in an electride, count as an atom's unless the density has a maximum there."], "caution": "The crystal's structure or ground state is in some doubt; see the notes after the results.", "structure": {"cell": {"a": 6.578, "b": 8.743, "c": 6.086}, "sites": [["Sc", "4c", 0.0207, 0.25, 0.1684], ["Sc", "8d", 0.1925, 0.0477, 0.6304], ["Se", "4c", 0.3647, 0.25, 0.9196]], "relaxed_in": "r²SCAN", "starting_structure": "a calculated one from the Alexandria database"}, "values": {"mean_charges_e": {"Sc": 0.7, "Se": -1.82}, "mean_basin_volumes_Å3": {"Sc": 18.7, "Se": 29.0}, "electrons_outside_the_atoms_per_formula_unit": 0.3}, "ground_state": {"method": "r²SCAN", "program": "our DFT code", "energy_above_hull_meV_per_atom": 24, "magnetic_order": "antiferromagnetic"}, "notes_on_the_results": {"notes": ["The density has maxima away from the nuclei, whose 0.30 electrons per formula unit belong to no atom.", "The basins leave out 3% of the cell, where the density is under 0.001 electrons per bohr³ or belongs to no atom.", "The remaining notes are on the crystal's structure and ground state.", "DFT often gives a metal weak moments that the real one lacks, so this one's may not be real."]}, "run_times": {"this_property": ["Our DFT code, r²SCAN single point with Bader charges (16 atoms, 240 k-points, spin-polarised): 1.8 min on 16 vCPUs (AMD EPYC)."]}}